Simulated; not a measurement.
{"kind": "a ferroelectric domain wall's energy and its barrier to moving", "material": "GaN", "phase": "wurtzite (P6₃mc), whose non-polar parent has flat hexagonal layers. That phase is assumed, and needn't be the stable one, nor switch in practice", "condition": "a bulk crystal strained across its polar axis, by +2% in both directions, with c relaxed, as in a film", "wall": "180° wall on (21-30), an IDB* with a kink every 2½ cells, whose step moves those kinks", "method": "Plane-wave PAW DFT at 0 K, with no applied field and no zero-point energy, in our DFT code, whose builds are named with the runs below. The main method is r²SCAN+rVV10, on whose forces the structures were relaxed. The periodic cell has 108 sites and two walls, and is 29 Å long. Its first two vectors are the single domain's, and its third was free, under that domain's own stress, so that the energies are enthalpies. The two domains were joined at a plane and relaxed, from 3 starts. The learned potential PET-MAD then relaxed 15 shaken or shifted copies of one wall, and found no other low form that passed our tests. The step is a climbing elastic band of 7 images, on which one wall moves by 1.06 Å to its next like place, everywhere at once. PET-MAD relaxed 4 starting paths, and DFT 2 of them, with steps that the potential proposed. All that was done again in r²SCAN and PBEsol, each from its own relaxed crystal. The values in LDA and HSE06 are single points on the main method's structures, stretched to each one's own lattice, which tend to agree better than separate relaxations would. Our DFT code's energies are on a 4×3×1 k-mesh through Γ, where the relaxations had it shifted, at a cutoff of 540 eV (510 in HSE06). Its search for lower electronic states was on for each of those points, which were closed shells, without spin. A real wall moves far more easily, by small nuclei and with the help of heat.", "numerical_checks": "In a few early wurtzites and PbTiO₃, VASP's wall energies and barriers on the same structures lay within 3% of these. In 19 walls a search three times as wide changed no energy by over 0.1%, and lowered no barrier by over 3.4 mJ/m² (7%). In short cells of 17 wurtzites and PbTiO₃ the RPA's wall energies lay 3 to 14% over r²SCAN's, and its barriers within 9%. In AgI, CuI and CuBr its energies were 25 to 290% higher, and its barriers up to 41%. In nine fluorites its energies lay within 3%, but for the Pbca wall's, which were about 10 mJ/m² (35 to 71%) lower, and its barriers were up to 54% higher. In longer cells GaN's values moved by under 1%, and the energy and barrier of PbTiO₃'s 90° wall by 1.5 and 11%.", "series": ["The 180° wall on (21-30), an IDB* with a kink every 2½ cells, whose step moves those kinks, in bulk GaN that is strained across its polar axis, changing the biaxial strain"], "lab_check": "No measured barrier or binding energy was found, nor any directly measured wall energy, so those are unchecked. The main method met five of six marks on walls' structure and gap, which were set beforehand. At GaN's (10-10) wall one domain's Ga layers lie 7.5 pm along c from the other's N layers, against a measured 8 ± 1 (7% less), and the wall expands by 4.7 pm, against 0 ± 4, which is the miss (1.7% of the planes' spacing; Labat et al., doi:10.1021/acsnano.5b03857). That plane is lower than (11-20), as is seen. The gap there is unchanged within 0.4%, where luminescence suggests a fall of 0.55% (arXiv:1607.04036). That met its mark only barely, so small changes of a gap shouldn't be trusted. In GaN with 31% Sc, the steps between facing columns are 2% larger for the metals, and 15% smaller for N, than those imaged in a film that its authors modelled at that share (arXiv:2312.08645).", "wall_energy_mJ_per_m2": {"r²SCAN+rVV10": 344.4, "r²SCAN": 324.6, "PBEsol": 320.4, "LDA": 349.4, "HSE06": 313.9}, "barrier_to_one_step_mJ_per_m2": {"r²SCAN+rVV10": 180.2, "r²SCAN": 180.1, "PBEsol": 172.2, "LDA": 182.8, "HSE06": 180.6}, "agreement": "The methods agree on the sign of the wall's energy, and span 10% of the largest value. The methods agree on the sign of the barrier, and span 6% of the largest value.", "frame": "The wall lies in the xy plane, with the domain A above it and B below, and a step moves it upwards, so that B grows. From the non-polar parent, A's cations are shifted against its anions towards +x, and B's towards −x, and at a 90° wall both towards +z as well. A row is a line of atoms along x.", "in_r²SCAN+rVV10": {"single_domain": {"lattice_Å": {"a": 3.24, "c": 5.124}, "tensile_stress_GPa": {"a": 8.4, "c": 0.0}, "change_of_polarisation_as_the_wall_passes_by_Berry_phases_µC_per_cm2": 253.5}, "expansion_across_the_wall_pm": 6, "offset_of_A's_cation_lattice_from_B's_along_x_and_y_pm": [69, 0], "rows_across_the_wall": {"columns": "element, height above the wall (Å), shift along x (Å) from the middle of its three anions in the basal plane and the two along c", "rows": ["Ga -6.7 -0.607", "Ga -6.0 -0.607", "Ga -5.7 -0.607", "Ga -4.9 -0.606", "Ga -4.6 -0.610", "Ga -3.9 -0.608", "Ga -3.5 -0.611", "Ga -2.8 -0.607", "Ga -2.5 -0.610", "Ga -1.8 -0.606", "Ga -1.4 -0.482", "Ga -0.7 -0.480", "Ga -0.4 -0.481", "Ga 0.4 0.481", "Ga 0.7 0.480", "Ga 1.4 0.482", "Ga 1.8 0.606", "Ga 2.5 0.609", "Ga 2.8 0.607", "Ga 3.5 0.611", "Ga 3.9 0.608", "Ga 4.6 0.609", "Ga 4.9 0.606", "Ga 5.7 0.607", "Ga 6.0 0.607", "Ga 6.7 0.607", "Ga 7.1 0.607"]}, "bonds_and_charges": {"about": "An ion's neighbours are the counter-ions within 1.27 times the mean of its three shortest bonds.", "in_a_domain": {"Ga": {"ions_by_number_of_neighbours": {"4": 2}, "shortest_mean_longest_bond_Å": [1.955, 1.964, 1.967], "least_and_most_Bader_charge": [1.66, 1.66]}, "N": {"least_and_most_Bader_charge": [-1.66, -1.66]}}, "within_2.9_Å_of_the_wall": {"Ga": {"ions_by_number_of_neighbours": {"4": 12}, "shortest_mean_longest_bond_Å": [1.931, 1.96, 1.985], "least_and_most_Bader_charge": [1.66, 1.67]}, "N": {"least_and_most_Bader_charge": [-1.67, -1.66]}}, "the_same_at_the_top_of_the_step": {"Ga": {"ions_by_number_of_neighbours": {"4": 11}, "shortest_mean_longest_bond_Å": [1.913, 1.968, 2.431], "least_and_most_Bader_charge": [1.64, 1.68]}, "N": {"least_and_most_Bader_charge": [-1.69, -1.66]}}}, "step": {"wall's_area_in_the_cell_Å2": 43.9, "images'_energies_meV": [0, 242, 494, 418, 494, 326, 85, 1, 0], "share_of_the_step's_dipole_by_formal_charges": [0.0, 0.14, 0.33, 0.52, 0.67, 0.82, 0.93, 0.99, 1.0], "furthest_move": "Ga, by 0.65 Å", "order": "The cell's 2 moving rows go one after another.", "field_that_would_tilt_every_image_below_the_start_to_first_order_MV_per_cm": 23.0}}, "in_r²SCAN": {"lattice_Å": {"a": 3.247, "c": 5.135}, "tensile_stress_GPa": {"a": 8.3, "c": 0.0}, "change_of_polarisation_as_the_wall_passes_by_Berry_phases_µC_per_cm2": 252.7}, "in_PBEsol": {"lattice_Å": {"a": 3.246, "c": 5.135}, "tensile_stress_GPa": {"a": 7.9, "c": 0.0}, "change_of_polarisation_as_the_wall_passes_by_Berry_phases_µC_per_cm2": 253.0}, "band_edges": {"about": "On the k-mesh, with the potentials lined up in the middles of the domains.", "r²SCAN+rVV10": {"gap_of_a_single_domain_eV": 2.12, "gap_of_the_cell_with_walls_eV": 2.093, "shifts_of_its_valence_and_conduction_edges_eV": [0.04, 0.02]}, "HSE06": {"gap_of_a_single_domain_eV": 2.949, "gap_of_the_cell_with_walls_eV": 2.925, "shifts_of_its_valence_and_conduction_edges_eV": [0.04, 0.01]}}, "structure_in_r²SCAN+rVV10": {"about": "The atoms within 5.5 Å of the plane where the domains were joined, in Å.", "cell": [[5.124, 0.0, 0.0], [0.0, 8.573, 0.0], [0.0, 3.063, 28.749]], "atoms": ["Ga -0.423 -0.001 -4.973", "N 2.745 -0.001 -4.975", "Ga 2.136 1.837 -4.627", "N 0.182 1.838 -4.622", "Ga -0.425 5.513 -3.917", "N 2.744 5.508 -3.916", "Ga 2.135 7.344 -3.567", "N 0.182 7.347 -3.560", "Ga -0.425 2.448 -2.849", "N 2.748 2.453 -2.858", "Ga 2.135 4.284 -2.498", "N 0.185 4.283 -2.503", "Ga -0.425 7.968 -1.784", "N 2.751 7.958 -1.796", "Ga 2.156 1.212 -1.476", "N 0.171 1.217 -1.463", "Ga -0.405 4.931 -0.756", "N 2.736 4.912 -0.753", "Ga 2.157 6.721 -0.404", "N 0.175 6.739 -0.395", "Ga 0.244 1.852 0.406", "N 2.227 1.834 0.397", "Ga 2.806 3.642 0.758", "N -0.335 3.661 0.755", "Ga 0.245 7.361 1.478", "N 2.230 7.356 1.466", "Ga 2.826 0.605 1.787", "N -0.350 0.615 1.799", "Ga 0.266 4.289 2.499", "N 2.216 4.290 2.505", "Ga 2.826 6.125 2.852", "N -0.347 6.120 2.861", "Ga 0.266 1.230 3.569", "N 2.219 1.226 3.562", "Ga 2.826 3.061 3.919", "N -0.343 3.065 3.918", "Ga 0.265 6.736 4.629", "N 2.219 6.735 4.625", "Ga 2.824 8.574 4.976", "N -0.344 8.574 4.977"]}, "run_times": ["r²SCAN+rVV10 relaxation of the unit cell in our DFT code, with starts or steps proposed by the learned potential PET-MAD, and its Berry phases, 2 runs (4 atoms): 25 to 31 s each on 8 vCPUs (AMD EPYC).", "r²SCAN+rVV10 relaxations and elastic bands of a clean wall in our DFT code, with starts or steps proposed by the learned potential PET-MAD (108 atoms): 2,034 s on 8 vCPUs (AMD EPYC).", "r²SCAN+rVV10 single points in our DFT code, with a search for lower electronic states (108 atoms): 216 s on 8 vCPUs (AMD EPYC).", "LDA relaxation of the unit cell in our DFT code, with starts or steps proposed by the learned potential PET-MAD, and its Berry phases, 2 runs (4 atoms): 28 to 42 s each on 8 vCPUs (AMD EPYC).", "LDA single points in our DFT code, with a search for lower electronic states (108 atoms): 113 s on 8 vCPUs (AMD EPYC).", "HSE06 relaxation of the unit cell in our DFT code, with starts or steps proposed by the learned potential PET-MAD, 2 runs (4 atoms): 28 to 32 s each on 8 vCPUs (AMD EPYC).", "HSE06 single points in our DFT code, with a search for lower electronic states (108 atoms): 61 s on one H200.", "r²SCAN relaxation of the unit cell in our DFT code, with starts or steps proposed by the learned potential PET-MAD, and its Berry phases, 2 runs (4 atoms): 25 to 27 s each on 8 vCPUs (AMD EPYC).", "r²SCAN relaxations and elastic bands of a clean wall in our DFT code, with starts or steps proposed by the learned potential PET-MAD (108 atoms): 1,939 s on 8 vCPUs (AMD EPYC).", "r²SCAN single points in our DFT code, with a search for lower electronic states (108 atoms): 161 s on 8 vCPUs (AMD EPYC).", "PBEsol relaxation of the unit cell in our DFT code, with starts or steps proposed by the learned potential PET-MAD, and its Berry phases, 2 runs (4 atoms): 22 s each on 8 vCPUs (AMD EPYC).", "PBEsol relaxations and elastic bands of a clean wall in our DFT code, with starts or steps proposed by the learned potential PET-MAD (108 atoms): 1,884 s on 8 vCPUs (AMD EPYC).", "PBEsol single points in our DFT code, with a search for lower electronic states (108 atoms): 204 s on 8 vCPUs (AMD EPYC)."]}